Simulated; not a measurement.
{"formula": "Sr3Ag11", "space_group": "Immm", "property": "optical response and colour of a metal", "method": {"name": "r²SCAN", "program": "dft", "known_error": "In our tests on 21 metals, its reflectance near 633 nm missed the measured one by 4 percentage points in the median, but by 19 to 28 in copper, TiN and AuAl₂, and in an earlier test by 38 in VN."}, "notes": ["The spectrum is that of independent particles, without local fields or spin–orbit coupling. The free electrons' damping isn't calculated, but taken as 0.1 eV. The transitions between bands are smeared by 0.1 eV, and their lifetimes, which would smooth peaks and dips, are left out.", "A reflectance is a flat surface's at normal incidence, and the colour is that of its mirror reflection in daylight. They and ε are means over polarisations. The film is free-standing and has that mean ε, and the sunlight is AM1.5G. The sphere is far smaller than the wavelength, and a value for a range is a mean over photon energy.", "r²SCAN puts the filled d bands of Ag too high, so any transitions from them begin too low, in a true metal by some tenths of an eV.", "The lowest plasmon is taken as the first energy at which ε₁ rises through zero with an ε₂ under 2, or under 5 if that zero is sharp. The strongest peak of energy loss can lie far higher."], "values": {"unscreened_plasma_energy_of_free_electrons_eV": 4.91, "least_unscreened_plasma_energy_over_polarisations_eV": 4.64, "polarisation_of_plasmon_and_onset": "along a", "lowest_plasmon_eV": 7.5, "interband_onset_eV": null, "reflectance_percent": {"450 nm": 67, "550 nm": 72, "633 nm": 76, "650 nm": 76}, "permittivity_at_633_nm": {"ε1": -13, "ε2": 9.0}, "interband_ε2": {"0.5 eV": 62, "0.75 eV": 50, "1 eV": 37, "1.25 eV": 24, "1.5 eV": 19, "2 eV": 8.2, "3 eV": 3.2, "5 eV": 3.7}, "plasmonic_quality_−ε1/ε2_at_633_nm": 1.5, "colour_CIELAB": {"L*": 88, "a*": 0, "b*": 4, "C*": 4}, "sunlight_absorbed_by_an_opaque_piece_percent": 25, "daylight_through_a_10_nm_film_percent": 42, "width_of_hyperbolic_range_eV": 0.0, "absorption_of_a_small_sphere_in_water_um2_per_um3": {"400 to 700 nm": 36, "700 to 1350 nm": 3.8}, "mean_interband_ε2_from_800_to_2500_nm": 37}, "structure": {"cell": {"a": 4.66, "b": 9.881, "c": 13.8}, "sites": [["Sr", "2a", 0, 0, 0], ["Sr", "4i", 0, 0, 0.3071], ["Ag", "2d", 0.5, 0, 0.5], ["Ag", "4h", 0, 0.205, 0.5], ["Ag", "8l", 0, 0.2787, 0.1231], ["Ag", "8l", 0, 0.3575, 0.3252]], "relaxed_in": "r²SCAN", "starting_structure": "a calculated one from the Open Quantum Materials Database"}, "ground_state": {"method": "r²SCAN", "program": "dft", "energy_above_hull_meV_per_atom": 22, "magnetic_order": "none"}, "notes_on_the_results": {"notes": ["The free electrons' plasma energy is 4.91 eV (5.3 along a, 4.6 along b and 4.8 along c). The plasmon is given for light polarised along a, where the crystal conducts best. That polarisation's ε₁ first rises through zero at 3.96 eV, but with an ε₂ of 2.7 that is too damped to count as a plasmon. With such a loss a zero counts only if its width is under a fifth of its energy, and this one's width is 2.54 eV. The lowest zero that is sharp, or has little loss, is the plasmon at 7.50 eV. By axis, the lowest plasmons are: 7.50 eV (a zero at 3.96 eV is too damped) along a, 7.91 eV (a zero at 3.92 eV is too damped) along b and 7.67 eV (a zero at 4.12 eV is too damped) along c.", "Up to 8 eV, the mean ε₂ of the transitions between bands has a local peak of 3.9 at 4.8 eV. For light polarised along a, the ε₂ of the transitions between bands is already over 1 at 0.3 eV, the lowest energy that is looked at, so no onset is given. A clear window, in which it stays under 1 just above the plasmon, is looked for only where the plasmon lies under 5 eV.", "At 633 nm, depending on the polarisation, it reflects 77% along a, 73% along b and 77% along c, a contrast of 4 points.", "Between 0.5 and 5 eV, a small sphere of it in water absorbs with its most prominent peak at 3.29 eV, where its cross-section for each volume is 145 μm² per μm³ and ε is −3.2 + 2.0i for the polarisation that absorbs most. The sphere's plasmon needs ε₁ near −3.5 and a small ε₂.", "From 4.73 eV to 5.14 eV, ε₁ is negative for one polarisation and positive for another, and that is the widest of several such stretches. But to count as hyperbolic it has to be larger in size than ε₂ in both, and no such range is 0.05 eV wide. Within that stretch it comes nearest at 4.84 eV, where ε is −0.24 + 3.7i along a, 0.62 + 4.1i along b and 0.15 + 4.0i along c."]}, "run_times": {"this_property": ["r²SCAN single point with independent-particle optics (14 atoms, 288 k-points, 144-point k-mesh for the optics, 226 bands, k·p interpolation between the k-points): 86 s on 16 vCPUs (AMD EPYC)."]}}